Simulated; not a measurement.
{"formula": "Sr3CaV4O12", "space_group": "P2/m", "property": "band gap and magnetic moments under pressure", "method": {"name": "r²SCAN+U (U = 1 eV on V), from cells of slightly less and more volume with the shape and atoms relaxed, at 0 K", "program": "dft", "known_error": "In our tests of r²SCAN on nine mostly stiff crystals without moments, the gap's dE/d ln V was on average 1.0 eV from the measured one and its dE/dP 7 meV per GPa, though a soft crystal's error per GPa can be many times that, and those tests say nothing of a magnet's slopes."}, "notes": ["The remaining notes are on the crystal's structure and ground state.", "r²SCAN+U can choose the wrong magnetic order, or give one to a crystal that really has none.", "A U can give moments to a compound with one d electron that really has none, as it does the metal SrVO₃, and VO₂, whose ions really pair."], "caution": "Some of these results are doubtful; see the notes after them.", "values": {"gap_slope_with_pressure_meV_per_GPa": -23.9, "gap_slope_with_log_volume_eV": 4.24, "least_direct_gap_slope_with_log_volume_eV": null, "log_moment_slope_with_log_volume": 0.67, "hydrostatic_bulk_modulus_GPa": 178}, "structure": {"cell": {"a": 5.358, "b": 3.936, "c": 10.757, "beta": 90.27}, "sites": [["Sr", "1a", 0, 0, 0], ["Sr", "2m", 0.4981, 0, 0.7497], ["Ca", "1c", 0, 0, 0.5], ["V", "1e", 0.5, 0.5, 0], ["V", "1h", 0.5, 0.5, 0.5], ["V", "2n", -0.0022, 0.5, 0.7462], ["O", "1d", 0.5, 0, 0], ["O", "1g", 0.5, 0, 0.5], ["O", "2m", -0.0006, 0, 0.7431], ["O", "2n", 0.2544, 0.5, 0.8605], ["O", "2n", 0.2718, 0.5, 0.359], ["O", "2n", 0.2254, 0.5, 0.6041], ["O", "2n", 0.2437, 0.5, 0.1125]], "relaxed_in": "r²SCAN+U (U = 1 eV on V)", "starting_structure": "a calculated one from the Materials Project"}, "ground_state": {"method": "r²SCAN+U", "program": "dft", "energy_above_hull_meV_per_atom": 32, "band_gap_eV": 0.13, "magnetic_order": "antiferromagnetic"}, "notes_on_the_results": {"notes": ["With 1% less and more volume (steps of 0.01 in ln V), and the shape and atoms relaxed, in the same magnetic order, the pressure changes by +1.81 and −1.74 GPa, which is a bulk modulus of 178 GPa. Each 1% of volume changes a by 0.32%, b by 0.35% and c by 0.33%, and the angles too.", "The r²SCAN+U gap changes by −44 meV when squeezed and by +41 meV when stretched, so dE/d ln V is 4.24 eV and dE/dP is −23.9 meV per GPa.", "The least direct gap is given no slope, since the cell folds the bands of a smaller one.", "The integral of the spin density's size, which is 0.22 μB per atom, changes by −0.64% when squeezed and by +0.70% when stretched, so d ln m/d ln V is 0.67.", "Its elastic constants didn't settle whether the structure is mechanically stable, and these results are for it with its symmetry kept."]}, "run_times": {"this_property": ["r²SCAN+U relaxation in a fixed cell, 7 runs (40 atoms, 105 k-points, spin-polarised): from 50 s (1 step) to 2.7 min (8 steps) on 16 vCPUs (AMD EPYC), summing to 13 min.", "r²SCAN+U single point with band energies, 3 runs (40 atoms, 105 k-points, spin-polarised): from 84 s (bands at 106 k-points) to 1.7 min (bands at 105 k-points) on 16 vCPUs (AMD EPYC), summing to 4.5 min.", "Together these used 4.8 vCPU-hours."]}}